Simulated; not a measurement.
{"formula": "Bi2Sn3Se6", "space_group": "R-3m", "property": "Seebeck coefficient against doping and temperature", "of": {"carriers": "holes"}, "method": {"name": "Boltzmann equation at a constant relaxation time, on r²SCAN's bands with spin–orbit coupling and without rVV10", "program": "The DFT code and BoltzTraP2 26.3.1", "known_error": "In our tests on six undoped semimetals at 300 K, it had the wrong sign in four, and missed the measured coefficients by 9 to 177 μV/K. In later tests with the DFT code on ScAs and WSi₂, whose bands overlap by over 1 eV, it had the right signs, and missed their small coefficients by up to 7 μV/K. In our tests on 18 doped crystals with gaps under 1 eV in r²SCAN, it missed 76 measured coefficients by 24 μV/K in the median, and nine in ten by under 100. Our checks add no k-points between the lines that a note describes, so a value can occasionally be off by several times what they show, above all where many bands cross near an edge, as in a supercell."}, "notes": ["Each mass is that of one parabolic band with as many holes and the same conductivity or Seebeck coefficient. Those are of the holes alone, and count the undoped crystal's own among them.", "The values without an axis are for grains of all orientations side by side.", "While one sign of carrier conducts, the coefficient depends on how the relaxation time changes with energy, and not on its length. The second set of values has scattering in proportion to the density of states, which in doped crystals missed measurements by more, nearly always falling short, and sometimes had the wrong sign. Among undoped semimetals it had the measured sign in CoSi, NbP, NbAs, TaAs and ScAs, but on r²SCAN's bands not in Fe₂VAl.", "The highest power factor is sought among the dopings of 10¹⁷ to 10²¹ per cm³ that give the coefficient the carriers' own sign, and leave the Fermi level within 0.5 eV of the overlap.", "Doping only moves the Fermi level in the static crystal's bands, which is crude at 10²¹ per cm³. Phonon drag and polarons are left out, and whether the crystal can be so doped or so heated isn't calculated.", "The remaining notes are on the crystal's structure and ground state.", "Without spin–orbit coupling, the gap in r²SCAN+rVV10 of a compound of Pb, Bi or Po can be far wider than the real one, as it is in PbTe and Bi₂Te₃.", "With spin–orbit coupling a gap in r²SCAN+rVV10 is usually too narrow, so it needn't be nearer the real one than the gap without."], "caution": "Some of these results are doubtful; see the notes after them.", "values": {"net_doping_per_cm3": [1e+18, 1e+19, 1e+20, 1e+21], "seebeck_coefficient_microvolt_per_K": {"300 K": [108, 134, 138, 34], "600 K": [104, 114, 158, 71], "900 K": [88, 93, 129, 94]}, "seebeck_coefficient_with_scattering_by_density_of_states_microvolt_per_K": {"300 K": [25, 33, 37, 17], "600 K": [-31, -26, 15, 30], "900 K": [-50, -48, -28, 32]}, "seebeck_coefficient_by_axis_microvolt_per_K": {"a": {"300 K": [64, 104, 159, 44], "600 K": [70, 82, 157, 82], "900 K": [63, 69, 115, 104]}, "c": {"300 K": [174, 173, 112, 3], "600 K": [198, 194, 159, 33], "900 K": [186, 185, 169, 62]}}, "conductivity_over_relaxation_time_1e18_per_ohm_m_s": {"300 K": [2.5, 2.8, 8.7, 47], "600 K": [6.1, 6.3, 9.3, 43], "900 K": [9.6, 9.7, 12, 38]}, "conductivity_over_relaxation_time_by_axis_1e18_per_ohm_m_s": {"a": {"300 K": [2.2, 2.4, 7.2, 55], "600 K": [6.6, 6.7, 9.3, 50], "900 K": [11, 11, 13, 45]}, "c": {"300 K": [3.0, 3.6, 12, 33], "600 K": [5.0, 5.3, 9.2, 30], "900 K": [5.9, 6.2, 8.5, 26]}}, "undoped_seebeck_coefficient_microvolt_per_K": {"300 K": 105, "600 K": 103, "900 K": 88}, "undoped_seebeck_coefficient_with_scattering_by_density_of_states_microvolt_per_K": {"300 K": 24, "600 K": -32, "900 K": -50}, "undoped_seebeck_coefficient_by_axis_microvolt_per_K": {"a": {"300 K": 59, "600 K": 68, "900 K": 62}, "c": {"300 K": 174, "600 K": 198, "900 K": 186}}, "undoped_conductivity_over_relaxation_time_1e18_per_ohm_m_s": {"300 K": 2.4, "600 K": 6.0, "900 K": 9.6}, "undoped_conductivity_over_relaxation_time_by_axis_1e18_per_ohm_m_s": {"a": {"300 K": 2.2, "600 K": 6.6, "900 K": 11}, "c": {"300 K": 2.9, "600 K": 4.9, "900 K": 5.9}}, "undoped_carriers_of_each_sign_per_cm3": {"300 K": 1.6e+19, "600 K": 5.5e+19, "900 K": 1.1e+20}, "fermi_level_below_the_valence_band_top_eV": {"300 K": [0.0, 0.01, 0.07, 0.21], "600 K": [-0.02, -0.02, 0.03, 0.2], "900 K": [-0.05, -0.04, -0.01, 0.18]}, "conductivity_mass_in_electron_masses": {"300 K": [0.28, 0.29, 0.33, 0.59], "600 K": [0.41, 0.41, 0.44, 0.66], "900 K": [0.54, 0.54, 0.56, 0.74]}, "seebeck_mass_in_electron_masses": {"300 K": [1.0, 1.0, 1.3, 1.1], "600 K": [1.3, 1.3, 1.3, 1.2], "900 K": [1.3, 1.3, 1.3, 1.2]}, "highest_power_factor_over_relaxation_time_1e10_W_per_m_K2_s": {"300 K": 20, "600 K": 35, "900 K": 41}, "doping_at_that_power_factor_per_cm3": {"300 K": 2e+20, "600 K": 3e+20, "900 K": 5e+20}, "seebeck_coefficient_at_that_power_factor_microvolt_per_K": {"300 K": 105, "600 K": 132, "900 K": 127}, "overlap_of_these_bands_eV": 0.04}, "structure": {"cell": {"a": 4.19, "c": 60.455}, "sites": [["Bi", "6c", 0, 0, 0.4522], ["Sn", "3a", 0, 0, 0], ["Sn", "6c", 0, 0, 0.2751], ["Se", "6c", 0, 0, 0.0867], ["Se", "6c", 0, 0, 0.1894], ["Se", "6c", 0, 0, 0.3623]], "relaxed_in": "r²SCAN+rVV10", "starting_structure": "a calculated one, made by putting other elements into a structure from the Materials Project or the Crystallography Open Database and relaxing it with the learned potential PET-OMat"}, "ground_state": {"method": "r²SCAN+rVV10", "program": "dft", "energy_above_hull_meV_per_atom": 22, "magnetic_order": "none"}, "notes_on_the_results": {"notes": ["The undoped crystal's own electrons and holes change the coefficient by 10 μV/K or more up to 10¹⁹ per cm³ at 300 K, up to 10²⁰ at 600 K and up to 10²⁰ at 900 K, and the second set's often at heavier doping and lower temperature too. Those values hang on the overlap, and on giving electrons and holes the same relaxation time. r²SCAN can close a real gap. HSE06 gives these bands a gap of 0.06 eV.", "The bands have an overlap of 0.04 eV, against a gap of 0.32 eV without spin–orbit coupling. A narrow gap or an overlap can change much with the method, and these results with it.", "The sums count the calculated bands' states within 1.2 eV of the band edges, with BoltzTraP2's limit on the Fermi function's argument (fd._FD_XMAX) set to 60. For the second set, our script finds the mean squared velocity at each energy in bins of 0.005 meV, on up to eight randomly shifted k-meshes.", "BoltzTraP2 interpolated the bands from 1,543 k-points that symmetry leaves distinct, and misses further points near the edges by about 1 meV. The crystal's lattice planes lie up to 20.2 Å apart, so each k-point near a band edge was put on a line of 16 across the zone, at right angles to those planes. As a check, the sums were repeated with lines of half as many, and with a Fourier series that is smoother from one line to the next, and on a coarser mesh of the interpolated bands, each time with other random shifts. That changes the given tables of Seebeck coefficients and conductivities by 4% or less, with a coefficient's size taken as at least 86 μV/K and at most 500.", "The undoped values hang on the overlap, and the coefficient above all on the assumption that electrons and holes have the same relaxation time. At 600 and 900 K the two sets disagree even in its sign, so the bands alone don't settle it."]}, "run_times": {"this_property": ["r²SCAN single point, 2 runs (11 atoms): 10 s (49 k-points) and 15 s (169 k-points) on 4 vCPUs (AMD EPYC).", "r²SCAN single point with band energies (11 atoms, 100 k-points, bands at 56 k-points): 9 s on 16 vCPUs (AMD EPYC).", "r²SCAN single point with band energies, 3 runs (11 atoms, 100 k-points): from 19 s to 20 s (both of those: bands at 31 k-points) on 4 vCPUs (AMD EPYC), summing to 59 s.", "r²SCAN+SOC single point with band energies, 4 runs (11 atoms, 100 k-points): from 15 s (bands at 11 k-points) to 44 s (bands at 143 k-points) on 16 vCPUs (AMD EPYC), summing to 2.0 min.", "r²SCAN+SOC single point with band energies, 6 runs (11 atoms, 100 k-points): from 61 s (bands at 217 k-points) to 5.5 min (bands at 218 k-points) on 16 vCPUs (Intel Xeon), summing to 16 min.", "BoltzTraP2, band interpolation and Boltzmann transport, 4 runs (11 atoms, 7 bands): from 26 s (779 irreducible k-points) to 56 s (1,543 irreducible k-points) on 4 vCPUs (AMD EPYC), summing to 3.0 min.", "Together these used 5.1 vCPU-hours."]}}